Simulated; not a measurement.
{"material": "amorphous Al₀.₅Si₀.₅O₁.₅N₀.₁₇ on GaN", "family": "amorphous insulators on GaN and silicon carbide", "design": {"channel": "GaN", "host": "Al", "guest": "Si", "share": 0.5, "nitrogen": 0.1}, "what": "band alignment of amorphous Al₀.₅Si₀.₅O₁.₅N₀.₁₇ on GaN(0001)", "method": "The line-up is the mean of 10 stacks in r²SCAN, and the insulator's edges are the median of 6 vibrating cells in dielectric-dependent PBE0. All were quenched with the learned potential PET-MAD. The channel's edges are HSE06's, with spin–orbit coupling. The code is our DFT code, but for the channel's lattice and spin–orbit shift and the permittivity, which are VASP's. The interfaces are abrupt, with no interlayer. A stack has a gap if r²SCAN gives it over 0.3 eV at its one k-point. The others are averaged in, and the barriers are unsound if they are the majority. The optical permittivity is from r²SCAN in VASP.", "check_against_measurements": {"summary": "Barriers for holes were compared with 18 photoemission values from three groups, mostly of simple oxides on GaN. A change of insulator within one group's values was 0.63 eV off, against 1.03 eV for predicting no change, but among the metal oxides alone it was hardly better than predicting no change. Barriers for electrons failed the same check (1.6 eV off, no better than no change), and oxynitrides, the interface's own dipole and the other properties are unchecked.", "properties": {"barrier for holes": {"bar": "missed, with an error in a change of 0.63 eV, where 0.5 was allowed and predicting no change gives 1.03", "least_change_taken_as_resolved": "0.65 eV"}}, "failed": {"barrier for electrons": "an error in a change of 1.63 eV, against a bar of 0.50 and 1.60 for predicting no change"}}, "known_limit": "Against 12 measured cases on GaN and SiC, ten of this method's conduction edges were within about 0.8 eV, as often high as low. MgO's was about 3 eV too low, and that of an oxide of Al and Ti 1.5 eV too high. So a change in the barrier for electrons between insulators was no better than predicting none.", "caveats": ["By our own rule, a cell is partly crystallised if its cations' strongest Bragg peak is over half a perfect crystal's. Glassy ones have 0.15 to 0.4 of it, and some lie between.", "The hybrid's gaps of these glasses can miss those of real films by about 2 eV either way. Silica's is 9.9 eV against a measured 8.9 (Afanas'ev and Stesmans, 2000), and MgO's barriers on GaN are 2.3 eV for holes and 0.1 for electrons, against a measured 1.2 and 2.8 (Supardan and colleagues, 2019)."], "against_photoemission": "This very pair wasn't compared. In the check's Al₂O₃ on GaN, the insulator's conduction edge over the channel's valence edge is 0.13 eV above the median of 3 series of measurements (whose values span 0.8 eV), and the barrier for holes is within 0.1 eV of the median of 2 series of measurements (whose values span 0.8 eV). In the check's Al₀.₆₄Ti₀.₃₆O₁.₆₈ on GaN, the insulator's conduction edge over the channel's valence edge is 1.55 eV above one group's measured value, and the barrier for holes is 0.66 eV above one group's measured value. In the check's SiO₂ on GaN, the barrier for holes is within 0.1 eV of the median of 2 series of measurements (whose values span 1.2 eV). Nitrogen moves the valence edge, and this design may miss by another amount.", "percent_of_stacks_with_a_gap": 100.0, "channel_gap_ev": 3.154, "values": {"electron_barrier_ev": 3.261, "hole_barrier_ev": 1.074, "insulator_gap_ev": 7.489, "density_g_cm3": 2.473, "optical_permittivity": 2.427}, "standard_errors_of_sampling": {"electron_barrier_ev": 0.123, "hole_barrier_ev": 0.131, "insulator_gap_ev": 0.104, "density_g_cm3": 0.031, "optical_permittivity": 0.026}, "partly_crystallised_but_counted_with_the_rest": {"stacks": "0 of 10", "cells_of_the_glass": "0 of 6"}, "definitions": "The barrier for holes is the channel's valence edge less the insulator's, and that for electrons is the insulator's conduction edge less the channel's. By our own rule, the glass's valence edge passes over one filled level for every 20 anions, which in oxides usually puts it 0.2 to 0.7 eV under the highest, and with nitrogen can put it further. Its conduction edge passes over up to as many empty levels that are spread over fewer than ten atoms.", "run_times": ["r²SCAN and HSE06 on the channel's crystal in our DFT code (4 atoms): 11 s on 16 vCPUs (Intel Xeon).", "melt, quench and vibrations of the glass with PET-MAD, 6 runs (123 atoms): 2,632 to 2,763 s each on 4 vCPUs (AMD EPYC).", "r²SCAN relaxation of the glass in our DFT code, 6 runs (123 atoms): 181 to 323 s each on 16 vCPUs (AMD EPYC, Intel Xeon).", "levels of the glass in our DFT code, once with HSE06 and twice with dielectric-dependent PBE0, 6 runs (123 atoms): 155 to 327 s each on 16 vCPUs (AMD EPYC).", "melt and quench of the insulator on the channel with PET-MAD, 10 runs (305 atoms): 1,427 to 2,231 s each on 16 vCPUs (AMD EPYC).", "r²SCAN relaxation of the stack in our DFT code, 10 runs (395 atoms): 402 to 655 s each on 16 vCPUs (AMD EPYC, Intel Xeon)."]}